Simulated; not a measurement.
{"formula": "Na3VP3O9N", "space_group": "P2_13", "property": "Bader charges", "method": {"name": "r²SCAN+U (U = 1 eV on V), with Bader's analysis of the density", "program": "our DFT code", "known_error": "In our tests on over 100 crystals, our DFT code's and VASP's mean charges of an element differed by 0.01 e in the median, and by about 0.3 e at most, in perchlorates, where our DFT code's match a calculation with all the electrons."}, "notes": ["Sites are numbered by element in the order of the structure's list, and are given only where an element's atoms differ by 0.05 e or more.", "A Bader charge is not an oxidation state: in a salt it's usually smaller, and in an alloy it also counts how the atoms share the space.", "Our own script averages the atoms' charges, and gives any maximum of the density on a bond between two like atoms of a non-metal or metalloid to those atoms.", "The remaining notes are on the crystal's structure and ground state.", "In our tests on oxides, the gap in r²SCAN with a U missed measured ones by 0.5 eV on average, and was about as often too wide as too narrow.", "r²SCAN+U can choose the wrong magnetic order, or give one to a crystal that really has none."], "caution": "The crystal's structure or ground state is in some doubt; see the notes after the results.", "structure": {"cell": {"a": 9.423}, "sites": [["Na", "4a", 0.0088, 0.0088, 0.0088], ["Na", "4a", 0.392, 0.392, 0.392], ["Na", "4a", 0.8016, 0.8016, 0.8016], ["V", "4a", 0.5798, 0.5798, 0.5798], ["P", "12b", 0.0834, 0.245, 0.3325], ["O", "12b", 0.0002, 0.1113, 0.372], ["O", "12b", 0.0226, 0.8532, 0.2272], ["O", "12b", 0.0485, 0.8317, 0.8087], ["N", "4a", 0.1966, 0.1966, 0.1966]], "relaxed_in": "r²SCAN+U (U = 1 eV on V)", "starting_structure": "a measured one from the Crystallography Open Database"}, "values": {"mean_charges_e": {"Na": 0.91, "V": 2.05, "P": 3.8, "O": -1.55, "N": -2.22}, "charges_of_unlike_sites_e": {"O1": -1.53, "O2": -1.54, "O3": -1.58}, "mean_basin_volumes_Å3": {"Na": 9.2, "V": 7.8, "P": 3.0, "O": 16.7, "N": 14.6}}, "ground_state": {"method": "r²SCAN+U", "program": "our DFT code", "energy_above_hull_meV_per_atom": 0, "magnetic_order": "ferromagnetic", "kind_of_order_is_decided_in_this_method": false}, "notes_on_the_results": {"notes": ["The remaining notes are on the crystal's structure and ground state.", "The magnetic order is undecided, since the lowest states are too close to rank with confidence.", "The gap depends on the order: in r²SCAN+U and on the same k-points, another state, with opposed spins and no net moment, has a gap that is 0.07 eV wider."]}, "run_times": {"this_property": ["Our DFT code, r²SCAN+U single point with Bader charges (68 atoms, 54 k-points, spin-polarised): 1.9 min on 16 vCPUs (AMD EPYC)."]}}